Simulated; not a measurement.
{"formula": "LaOs4As12", "space_group": "Im-3", "property": "orbital make-up of the electronic states", "method": {"name": "r²SCAN, with Löwdin's projections of the states", "program": "our DFT code", "known_error": "In our tests on 61 crystals, our DFT code and VASP agreed within 0.05 eV on a centre and 1 point on a share nine times in ten, but another choice of orbitals often changes a share by 10 to 60% of itself, and typically moves a centre by 0.1 eV, or by 0.3 for an early metal's d and 0.7 for a metal's p."}, "notes": ["Our DFT code projects the states on free atoms' orbitals, made orthogonal by Löwdin's method, and our own script averages over energy, so counts and shares are approximate.", "A shell's centre is the mean energy of the middle 80% of its filled states, over all its element's atoms, and its marks are the means around their 10% and 90% points. Its count includes its share of the bonds, so a formally empty shell has one too.", "Energies are from the Fermi level, and states are counted down to −12 eV, or −17 for La 5d, As 4s and As 4p. A shell may have gaps between its marks, so its centre is a mean and needn't be a level. Weight in a distant band can pull a mark far out, and the centre too.", "Densities of states are of both spins, and are converged to about 5%, except beside narrow peaks and in dips. Those at the Fermi level are averaged over about 0.1 eV, so beside a steep edge they take in its tail.", "The rest of the states lies in shells that aren't named, such as most elements' outer s, or in no orbital, as between the atoms. Most metals' empty p shells aren't projected on, so their neighbours' counts and shares take in part of that weight.", "The d shell of La is wide enough to take in part of the neighbours' states, so its weight in the filled states and at the Fermi level can be too high.", "The f shell of La is empty in the free atom, so its count is mixed in from other states, and its weight in the filled states and at the Fermi level depends much on the projection.", "These states are calculated without spin–orbit coupling, which would split Os 5d."], "values": {"filled_shells": {"La 5d": {"electrons_per_atom": 2.0, "centre_eV": null, "lower_mark_eV": null, "upper_mark_eV": -0.5}, "La 4f": {"electrons_per_atom": 0.3, "centre_eV": -1.29, "lower_mark_eV": -5.1, "upper_mark_eV": -0.1}, "Os 5d": {"electrons_per_atom": 7.1, "centre_eV": -2.1, "lower_mark_eV": -5.4, "upper_mark_eV": -0.3}, "As 4s": {"electrons_per_atom": 1.6, "centre_eV": -10.71, "lower_mark_eV": -13.1, "upper_mark_eV": -5.8}, "As 4p": {"electrons_per_atom": 3.3, "centre_eV": -3.23, "lower_mark_eV": -7.3, "upper_mark_eV": -0.6}}, "states_at_the_fermi_level_per_eV_per_atom": 0.53, "mean_states_per_eV_per_atom_in_ranges_from_the_fermi_level": {"−1.5 to 0 eV": 0.94, "−0.3 to 0 eV": 1.18, "0 to 0.3 eV": 0.17, "0 to 1.5 eV": 0.046}, "shares_at_the_fermi_level_percent": {"As 4p": 49, "Os 5d": 41, "La 4f": 2, "La 5d": 2, "As 4s": 1, "the rest": 4}, "states_at_the_fermi_level_per_eV_per_atom_of_its_element": {"La 5d": 0.17, "La 4f": 0.17, "Os 5d": 0.94, "As 4s": 0.011, "As 4p": 0.37}}, "structure": {"cell": {"a": 8.576}, "sites": [["La", "2a", 0, 0, 0], ["Os", "8c", 0.25, 0.25, 0.25], ["As", "24g", 0, 0.1493, 0.3489]], "relaxed_in": "r²SCAN", "starting_structure": "a calculated one from the Materials Project"}, "ground_state": {"method": "r²SCAN", "program": "our DFT code", "energy_above_hull_meV_per_atom": 0, "magnetic_order": "none"}, "notes_on_the_results": {"notes": ["Part of La 5d lies far down, among the s bands, which pull its lower mark down to −10.8 eV, and can pull its centre too, which comes out at −3.51 eV, so neither is given as a value.", "Within 1.5 eV of the Fermi level the density of states, per eV and atom and averaged over about 0.1 eV, is highest (1.23) at −0.20 eV. It stays above half of that from −2.73 to −0.03 eV, which reaches beyond those 1.5 eV. Unaveraged, it is under 0.002, as in a gap or a very light band, from about +0.80 to +1.40 eV.", "The remaining notes are on the crystal's structure and ground state.", "The ground state's Fermi level lies about 0.9 eV below a gap of about 0.5 eV, with 1 hole between them for every 17 atoms."]}, "run_times": {"this_property": ["Our DFT code, r²SCAN single point with density of states (17 atoms, 6×6×6 k-mesh, 11×11×11 k-mesh for the density of states): 24 s on 16 vCPUs (AMD EPYC)."]}}